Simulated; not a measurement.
{"subject": "Diffusion of Ta along the Σ5 (310)[001] symmetric tilt boundary of W (bcc)", "series": ["Solutes and the host's own atoms diffusing along the Σ5 (310)[001] symmetric tilt boundary of W (bcc), in which the moving element changes", "Diffusion of Ta along grain boundaries of W (bcc), in which the boundary changes", "Diffusion of Ta along the Σ5 (310)[001] symmetric tilt boundary of metals, in which the host changes"], "method": "Plane-wave PAW r²SCAN, at a cutoff of 330 eV, with no spin–orbit coupling, zero-point energy, tunnelling or entropy. The periodic cell has 130 sites and one defect, 9.4 Å from its images. Its size is fixed, as are the atoms at its second boundary, 13.3 Å away. The perfect crystal's cell has 128 sites, and meshes that are about as dense. A learned potential proposed the defect's forms and the hops between them, some of several atoms at once, within about 4.5 Å of the boundary. An optimiser of ours then relaxed on r²SCAN's forces the forms that might be lowest, and the forms and saddles of the lowest routes, aiming at 0.03 eV/Å, on 5 k-points and with a Gaussian smearing of 0.25 eV. Those runs had no spin. It passed by those of the host's hops that the potential, corrected by the case's DFT results, put about 0.3 eV or more under their route's top. Hops in which atoms pass from site to site in a ring round the cell were left out. Each relaxed hop was traced from end to end, in steps that move no atom by more than about 1 Å, so a short one may have no points but its ends and its top. No frequencies were calculated. Each energy is a single point on 26 k-points, with a search for lower electronic states, extrapolated from a smearing of 0.15 eV. There the program solves a few k-points and interpolates to the rest, and the search's trials take a coarser mesh. The other methods are such single points on r²SCAN's deciding structures, on 26 k-points, scaled to their own volume of W: PBEsol (330 eV, lengths × 0.9952) and RPBE (330 eV, lengths × 1.0091). Lengths, charges and moments are r²SCAN's. A route is a chain of hops that carries Ta on without end, at least partly along the named direction, and its migration barrier is its highest point over that defect's lowest form. A guest and its vacancy or extra atom travel together, within about half the cell's width, so routes on which they part are left out. Each activation energy counts from the lowest state in its own cell, so where the boundary binds the mover it can have a higher one than the crystal and still carry more. An activation energy adds the cost of forming that defect from the lowest state of Ta in the same cell, with the host's atoms taken from or given to the perfect crystal.", "known_errors": "In random cases without a gap, a second search, twice as hard and on another potential, changed the easiest direction's value by 0.03 eV on average (2% of the mean value), and by over 0.1 eV in 4 of 32, and the other direction's by 0.02 eV on average (1% of the mean value), and by over 0.1 eV in 3 of 32. In tests, mostly of metals' grain boundaries, a new search in a cell of about twice the area changed the easiest direction's value by 0.15 eV on average (8% of the mean value), and by over 0.1 eV in 7 of 12, and the other direction's by 0.13 eV on average (6% of the mean value), and by over 0.1 eV in 3 of 11. One ordered boundary or interface at 0 K isn't a real one, which is more disordered and has many routes.", "lab_check": "This sort missed its lab check, of activation energies in metals. Differences between guests in one metal were off by 0.41 eV, or 148% of their measured size. Differences between metals' self-diffusion were off by 0.50 eV, or 54% of their measured size. Most guests' measurements are of the triple product, which includes segregation, and were compared with the route's top over the guest in the perfect crystal. The median of three of our higher-energy boundaries stood for a polycrystal. Each was taken in its easiest direction, though a real polycrystal needs the harder ones too.", "clean_boundary": {"method": "r²SCAN", "crystal": "bcc", "sigma": 5, "disorientation_deg": 36.87, "energy_J_m2": 2.387, "excess_volume_A": 0.31, "work_of_separation_J_m2": 5.77, "roomiest_hole_radius_A": 2.23, "roomiest_hole_radius_in_the_bulk_A": 1.77, "repeat_in_coincidence_cells": 1, "found_by": "A search of 2,115 trials on interatomic potentials, ranked by the learned PET-MAD, varied the grains' slide, the boundary's number of atoms and its repeat, at the crystal's composition. r²SCAN relaxed the lowest candidates, and this is the lowest of those that ended soundly, or the simplest that ties with it."}, "doubts": ["Some of these results are doubtful; see the notes after them."], "in_the_perfect_crystal": [{"defect": "Ta on a site", "searched": {"PET-MAD": {"starts": 5, "forms": 1}, "r²SCAN": {"forms": 1}}, "forms": [{"form": "A", "Ta": {"neighbours_A": {"W": [2.76, 2.76, 2.76, 2.76, 2.76, 2.76, 2.76, 2.76, 3.17, 3.17, 3.17, 3.17, 3.17, 3.17]}, "next_atom_beyond_those_A": 4.49, "Voronoi_volume_A3": 16.2, "from_the_nearest_W_site_A": 0.0, "Bader_charge_e": 0.81}, "over_the_lowest_form_eV": {"r²SCAN": 0.0}}], "lowest_form_over_the_lowest_state_of_Ta_here_eV": {"r²SCAN": 0.0, "PBEsol": 0.0, "RPBE": 0.0}}, {"defect": "Ta in place of W, with one W vacancy", "searched": {"PET-MAD": {"starts": 25, "forms": 6, "paths": 15}, "r²SCAN": {"forms": 5, "paths": 2, "further_tops_looked_at": 1}}, "forms": [{"form": "A", "Ta": {"neighbours_A": {"W": [2.76, 2.76, 2.76, 2.76, 2.76, 2.76, 2.76, 2.76, 3.17, 3.17, 3.17, 3.17, 3.2, 3.2]}, "next_atom_beyond_those_A": 4.48, "Voronoi_volume_A3": 16.2, "from_the_nearest_W_site_A": 0.0, "Bader_charge_e": 0.79}, "emptiest_W_site_before_it_was_emptied": {"neighbours_A": {"W": [2.74, 2.74, 2.74, 2.74, 2.74, 2.74, 2.74, 2.74, 3.17, 3.17, 3.17, 3.17, 3.17, 3.17]}, "next_atom_beyond_those_A": 4.48, "Voronoi_volume_A3": 15.9}, "nearest_atom_to_that_site_now_A": 2.71, "Ta_to_that_A": 6.34, "over_the_lowest_form_eV": {"r²SCAN": 0.0}}, {"form": "B", "Ta": {"neighbours_A": {"W": [2.76, 2.76, 2.76, 2.76, 2.76, 2.76, 2.76, 2.78, 3.17, 3.17, 3.17, 3.17, 3.17, 3.19]}, "next_atom_beyond_those_A": 4.48, "Voronoi_volume_A3": 16.2, "from_the_nearest_W_site_A": 0.0, "Bader_charge_e": 0.81}, "emptiest_W_site_before_it_was_emptied": {"neighbours_A": {"W": [2.74, 2.74, 2.74, 2.74, 2.74, 2.74, 2.74, 2.74, 3.17, 3.17, 3.17, 3.17, 3.17, 3.17]}, "next_atom_beyond_those_A": 4.48, "Voronoi_volume_A3": 15.9}, "nearest_atom_to_that_site_now_A": 2.71, "Ta_to_that_A": 5.25, "over_the_lowest_form_eV": {"r²SCAN": 0.01}}, {"form": "C", "Ta": {"neighbours_A": {"W": [2.76, 2.76, 2.76, 2.76, 2.76, 2.76, 2.77, 2.77, 3.16, 3.16, 3.16, 3.16, 3.18, 3.18]}, "next_atom_beyond_those_A": 4.47, "Voronoi_volume_A3": 16.2, "from_the_nearest_W_site_A": 0.01, "Bader_charge_e": 0.82}, "emptiest_W_site_before_it_was_emptied": {"neighbours_A": {"W": [2.74, 2.74, 2.74, 2.74, 2.74, 2.74, 2.74, 2.74, 3.17, 3.17, 3.17, 3.17, 3.17, 3.17]}, "next_atom_beyond_those_A": 4.48, "Voronoi_volume_A3": 15.9}, "nearest_atom_to_that_site_now_A": 2.71, "Ta_to_that_A": 4.47, "over_the_lowest_form_eV": {"r²SCAN": 0.02}}, {"form": "D", "Ta": {"neighbours_A": {"W": [2.74, 2.74, 2.74, 2.78, 2.78, 2.78, 2.84, 3.11, 3.11, 3.11, 3.22, 3.22, 3.22]}, "next_atom_beyond_those_A": 4.38, "Voronoi_volume_A3": 17.9, "from_the_nearest_W_site_A": 0.09, "Bader_charge_e": 0.87}, "emptiest_W_site_before_it_was_emptied": {"neighbours_A": {"W": [2.74, 2.74, 2.74, 2.74, 2.74, 2.74, 2.74, 2.74, 3.17, 3.17, 3.17, 3.17, 3.17, 3.17]}, "next_atom_beyond_those_A": 4.48, "Voronoi_volume_A3": 15.9}, "nearest_atom_to_that_site_now_A": 2.66, "Ta_to_that_A": 2.66, "over_the_lowest_form_eV": {"r²SCAN": 0.03}}, {"form": "E", "Ta": {"neighbours_A": {"W": [2.76, 2.76, 2.76, 2.76, 2.76, 2.76, 2.77, 2.79, 3.17, 3.17, 3.17, 3.18, 3.18, 3.18]}, "next_atom_beyond_those_A": 4.48, "Voronoi_volume_A3": 16.2, "from_the_nearest_W_site_A": 0.01, "Bader_charge_e": 0.81}, "emptiest_W_site_before_it_was_emptied": {"neighbours_A": {"W": [2.74, 2.74, 2.74, 2.74, 2.74, 2.74, 2.74, 2.74, 3.17, 3.17, 3.17, 3.17, 3.17, 3.17]}, "next_atom_beyond_those_A": 4.48, "Voronoi_volume_A3": 15.9}, "nearest_atom_to_that_site_now_A": 2.7, "Ta_to_that_A": 5.48, "over_the_lowest_form_eV": {"r²SCAN": 0.06}}], "lowest_form_over_the_lowest_state_of_Ta_here_eV": {"r²SCAN": 3.57, "PBEsol": 3.39, "RPBE": 3.19}, "main_hops": [{"hop": 1, "between_forms": ["D", "D"], "atoms_that_move_A": [["Ta", 2.57]], "Ta_at_the_top": {"neighbours_A": {"W": [2.7, 2.7, 2.7, 2.7, 2.7, 2.7]}, "next_atom_beyond_those_A": 3.4, "Voronoi_volume_A3": 20.0, "Bader_charge_e": 0.81}, "top_over_its_two_ends_eV": {"r²SCAN": [1.61, 1.61]}, "top_over_the_lowest_form_eV": {"r²SCAN": 1.64}}, {"hop": 2, "between_forms": ["D", "C"], "atoms_that_move_A": [["W", 2.68]], "W_at_the_top": {"neighbours_A": {"W": [2.67, 2.67, 2.67, 2.71, 2.71, 2.71]}, "next_atom_beyond_those_A": 3.23, "Voronoi_volume_A3": 19.6, "Bader_charge_e": 0.09}, "top_over_its_two_ends_eV": {"r²SCAN": [1.88, 1.89]}, "top_over_the_lowest_form_eV": {"r²SCAN": 1.91}}], "lowest_route_in_any_direction": {"hops_in_a_repeat": 7, "repeat_A": 2.74, "highest_hop": 2, "migration_barrier_eV": {"r²SCAN": 1.91, "PBEsol": 1.78, "RPBE": 1.69}}}, {"defect": "Ta as an interstitial, or on a site beside an interstitial W atom", "not_calculated": "The learned potential put this defect's forms, and any routes that it found, over 1 eV above another's."}], "at_the_boundary": [{"defect": "Ta on a site", "searched": {"PET-MAD": {"starts": 21, "forms": 5}, "r²SCAN": {"forms": 2}}, "forms": [{"form": "A", "Ta": {"height_A": 0.0, "neighbours_A": {"W": [2.71, 2.71, 2.74, 2.74, 3.02, 3.02, 3.11, 3.11, 3.17, 3.18, 3.2, 3.2, 3.36, 3.36]}, "next_atom_beyond_those_A": 4.22, "Voronoi_volume_A3": 18.4, "from_the_nearest_W_site_A": 0.04, "Bader_charge_e": 0.82}, "over_the_lowest_form_eV": {"r²SCAN": 0.0}}], "lowest_form_over_the_lowest_state_of_Ta_here_eV": {"r²SCAN": 0.0, "PBEsol": 0.0, "RPBE": 0.0}}, {"defect": "Ta in place of W, with one W vacancy", "searched": {"PET-MAD": {"starts": 165, "forms": 205, "paths": 863}, "r²SCAN": {"forms": 24, "paths": 17, "further_tops_looked_at": 19}}, "forms": [{"form": "A", "Ta": {"height_A": 0.77, "neighbours_A": {"W": [2.73, 2.82, 2.83, 2.88, 3.0, 3.01, 3.1, 3.13, 3.31, 3.32, 3.33, 3.44]}, "next_atom_beyond_those_A": 3.6, "Voronoi_volume_A3": 21.4, "from_the_nearest_W_site_A": 0.49, "Bader_charge_e": 0.87}, "emptiest_W_site_before_it_was_emptied": {"height_A": 1.23, "neighbours_A": {"W": [2.57, 2.66, 2.67, 2.67, 2.74, 2.76]}, "next_atom_beyond_those_A": 3.08, "Voronoi_volume_A3": 16.9}, "nearest_atom_to_that_site_now_A": 2.09, "Ta_to_that_A": 2.09, "over_the_lowest_form_eV": {"r²SCAN": 0.0}}, {"form": "B", "Ta": {"height_A": 3.05, "neighbours_A": {"W": [2.65, 2.72, 2.74, 2.78, 2.79, 2.8, 2.85, 3.1, 3.12, 3.21, 3.23, 3.24, 3.28]}, "next_atom_beyond_those_A": 4.22, "Voronoi_volume_A3": 18.0, "from_the_nearest_W_site_A": 0.12, "Bader_charge_e": 0.86}, "emptiest_W_site_before_it_was_emptied": {"height_A": 1.23, "neighbours_A": {"W": [2.57, 2.66, 2.67, 2.67, 2.74, 2.76]}, "next_atom_beyond_those_A": 3.08, "Voronoi_volume_A3": 16.9}, "nearest_atom_to_that_site_now_A": 2.29, "Ta_to_that_A": 2.63, "over_the_lowest_form_eV": {"r²SCAN": 0.51}}, {"form": "C", "Ta": {"height_A": 3.09, "neighbours_A": {"W": [2.69, 2.72, 2.74, 2.74, 2.8, 2.81, 2.89, 3.09, 3.1, 3.24, 3.25, 3.27, 3.34]}, "next_atom_beyond_those_A": 4.16, "Voronoi_volume_A3": 18.4, "from_the_nearest_W_site_A": 0.15, "Bader_charge_e": 0.86}, "emptiest_W_site_before_it_was_emptied": {"height_A": 2.15, "neighbours_A": {"W": [2.67, 2.68, 2.73, 2.74, 2.76, 2.76, 2.77, 3.02, 3.14, 3.17, 3.17, 3.18, 3.19]}, "next_atom_beyond_those_A": 4.03, "Voronoi_volume_A3": 16.5}, "nearest_atom_to_that_site_now_A": 2.45, "Ta_to_that_A": 2.59, "over_the_lowest_form_eV": {"r²SCAN": 1.12}}, {"form": "D", "Ta": {"height_A": 3.12, "neighbours_A": {"W": [2.67, 2.74, 2.75, 2.75, 2.77, 2.78, 2.8, 2.86, 3.15, 3.18, 3.19, 3.2, 3.2, 3.31]}, "next_atom_beyond_those_A": 4.39, "Voronoi_volume_A3": 16.3, "from_the_nearest_W_site_A": 0.08, "Bader_charge_e": 0.81}, "emptiest_W_site_before_it_was_emptied": {"height_A": 0.0, "neighbours_A": {"W": [2.67, 2.67, 2.68, 2.68, 3.02, 3.02, 3.08, 3.08, 3.17, 3.17, 3.24, 3.24, 3.34, 3.34]}, "next_atom_beyond_those_A": 4.26, "Voronoi_volume_A3": 18.0}, "nearest_atom_to_that_site_now_A": 2.42, "Ta_to_that_A": 4.31, "over_the_lowest_form_eV": {"r²SCAN": 1.29}}, {"form": "E", "Ta": {"height_A": 2.16, "neighbours_A": {"W": [2.72, 2.73, 2.74, 2.75, 2.83, 2.86, 3.0, 3.05, 3.11, 3.14, 3.23, 3.24]}, "next_atom_beyond_those_A": 4.07, "Voronoi_volume_A3": 18.6, "from_the_nearest_W_site_A": 0.1, "Bader_charge_e": 0.76}, "emptiest_W_site_before_it_was_emptied": {"height_A": 3.16, "neighbours_A": {"W": [2.66, 2.73, 2.74, 2.74, 2.74, 2.74, 2.76, 2.76, 3.16, 3.16, 3.17, 3.17, 3.19, 3.34]}, "next_atom_beyond_those_A": 4.39, "Voronoi_volume_A3": 15.9}, "nearest_atom_to_that_site_now_A": 2.55, "Ta_to_that_A": 2.64, "over_the_lowest_form_eV": {"r²SCAN": 1.57}}], "lowest_form_over_the_lowest_state_of_Ta_here_eV": {"r²SCAN": 2.07, "PBEsol": 2.03, "RPBE": 1.89}, "main_hops": [{"hop": 1, "between_forms": ["C", "E"], "atoms_that_move_A": [["Ta", 2.49]], "Ta_at_the_top": {"height_A": 2.63, "neighbours_A": {"W": [2.66, 2.67, 2.75, 2.75, 2.76, 2.91, 3.18, 3.3, 3.31]}, "next_atom_beyond_those_A": 3.33, "Voronoi_volume_A3": 19.9, "Bader_charge_e": 0.8}, "top_over_its_two_ends_eV": {"r²SCAN": [1.22, 0.77]}, "top_over_the_lowest_form_eV": {"r²SCAN": 2.34}}, {"hop": 2, "between_forms": ["one that isn't listed", "one that isn't listed"], "atoms_that_move_A": [["W", 2.26]], "W_at_the_top": {"height_A": 0.63, "neighbours_A": {"W": [2.53, 2.64, 2.71, 2.71, 2.89, 2.96]}, "next_atom_beyond_those_A": 3.3, "Voronoi_volume_A3": 20.9, "Bader_charge_e": 0.12}, "top_over_the_lowest_form_eV": {"r²SCAN": 2.42}}, {"hop": 3, "between_forms": ["C", "D"], "atoms_that_move_A": [["W", 2.45]], "W_at_the_top": {"height_A": 1.05, "neighbours_A": {"W": [2.63, 2.66, 2.77, 2.84, 3.06, 3.2], "Ta": [3.04]}, "next_atom_beyond_those_A": 3.32, "Voronoi_volume_A3": 21.3, "Bader_charge_e": 0.07}, "top_over_its_two_ends_eV": {"r²SCAN": [1.37, 1.19]}, "top_over_the_lowest_form_eV": {"r²SCAN": 2.48}}, {"hop": 4, "between_forms": ["B", "D"], "atoms_that_move_A": [["W", 2.29]], "W_at_the_top": {"height_A": 0.64, "neighbours_A": {"W": [2.53, 2.64, 2.7, 2.71, 2.88, 2.98]}, "next_atom_beyond_those_A": 3.26, "Voronoi_volume_A3": 20.9, "Bader_charge_e": 0.1}, "top_over_its_two_ends_eV": {"r²SCAN": [2.02, 1.24]}, "top_over_the_lowest_form_eV": {"r²SCAN": 2.53}}], "lowest_route_along_[001]": {"hops_in_a_repeat": 30, "repeat_A": {"[001]": 4.75, "[1-30]": 5.01}, "highest_hop": 4, "migration_barrier_eV": {"r²SCAN": 2.53, "PBEsol": 2.48, "RPBE": 2.36}}, "lowest_route_along_[1-30]": {"hops_in_a_repeat": 30, "repeat_A": {"[001]": 4.75, "[1-30]": 5.01}, "highest_hop": 4, "migration_barrier_eV": {"r²SCAN": 2.53, "PBEsol": 2.48, "RPBE": 2.36}}}, {"defect": "Ta as an interstitial, or on a site beside an interstitial W atom", "searched": {"PET-MAD": {"starts": 152, "forms": 62, "paths": 1186}, "r²SCAN": {"forms": 25, "paths": 17, "further_tops_looked_at": 49}}, "forms": [{"form": "A", "Ta": {"height_A": 0.0, "neighbours_A": {"W": [2.74, 2.77, 2.93, 2.95, 2.96, 2.99, 3.05, 3.09, 3.11, 3.13, 3.22, 3.24, 3.3, 3.37, 3.44]}, "next_atom_beyond_those_A": 4.11, "Voronoi_volume_A3": 19.1, "from_the_nearest_W_site_A": 0.13, "Bader_charge_e": 0.98}, "W_atom_farthest_off_a_site": {"height_A": 0.18, "neighbours_A": {"W": [2.38, 2.42, 2.51, 2.56, 2.57, 2.75, 2.78, 2.81], "Ta": [2.95]}, "next_atom_beyond_those_A": 3.42, "Voronoi_volume_A3": 14.1, "from_the_nearest_W_site_A": 1.79}, "Ta_to_that_A": 2.95, "host_atoms_well_off_their_sites": 1, "over_the_lowest_form_eV": {"r²SCAN": 0.0}}, {"form": "B", "Ta": {"height_A": 0.0, "neighbours_A": {"W": [2.68, 2.68, 2.75, 2.75, 2.93, 2.94, 3.1, 3.1, 3.16, 3.17, 3.27, 3.27, 3.42, 3.42]}, "next_atom_beyond_those_A": 4.18, "Voronoi_volume_A3": 18.1, "from_the_nearest_W_site_A": 0.06, "Bader_charge_e": 0.83}, "W_atom_farthest_off_a_site": {"height_A": 0.0, "neighbours_A": {"W": [2.46, 2.46, 2.51, 2.51, 2.74, 2.74, 3.01, 3.01]}, "next_atom_beyond_those_A": 3.25, "Voronoi_volume_A3": 15.8, "from_the_nearest_W_site_A": 1.74}, "Ta_to_that_A": 4.34, "host_atoms_well_off_their_sites": 3, "over_the_lowest_form_eV": {"r²SCAN": 0.03}}, {"form": "C", "Ta": {"height_A": 1.12, "neighbours_A": {"W": [2.68, 2.71, 2.74, 2.89, 2.91, 2.99, 3.07, 3.15, 3.18, 3.23, 3.25, 3.26, 3.33]}, "next_atom_beyond_those_A": 3.84, "Voronoi_volume_A3": 18.7, "from_the_nearest_W_site_A": 0.29, "Bader_charge_e": 0.8}, "W_atom_farthest_off_a_site": {"height_A": 0.0, "neighbours_A": {"W": [2.46, 2.47, 2.51, 2.51, 2.73, 2.75, 3.0], "Ta": [3.07]}, "next_atom_beyond_those_A": 3.25, "Voronoi_volume_A3": 15.9, "from_the_nearest_W_site_A": 1.73}, "Ta_to_that_A": 3.07, "host_atoms_well_off_their_sites": 3, "over_the_lowest_form_eV": {"r²SCAN": 0.06}}, {"form": "D", "Ta": {"height_A": 0.06, "neighbours_A": {"W": [2.66, 2.68, 2.72, 2.77, 2.81, 2.96, 2.96, 3.06, 3.18, 3.2, 3.3, 3.31]}, "next_atom_beyond_those_A": 3.35, "Voronoi_volume_A3": 17.8, "from_the_nearest_W_site_A": 0.23, "Bader_charge_e": 0.82}, "W_atom_farthest_off_a_site": {"height_A": 0.03, "neighbours_A": {"W": [2.44, 2.45, 2.5, 2.52, 2.72, 2.78, 2.98, 3.04]}, "next_atom_beyond_those_A": 3.21, "Voronoi_volume_A3": 15.7, "from_the_nearest_W_site_A": 1.68}, "Ta_to_that_A": 5.08, "host_atoms_well_off_their_sites": 2, "over_the_lowest_form_eV": {"r²SCAN": 0.11}}, {"form": "E", "Ta": {"height_A": 0.03, "neighbours_A": {"W": [2.74, 2.76, 2.81, 2.82, 2.97, 2.98, 3.03, 3.05, 3.11, 3.11, 3.19, 3.23, 3.41, 3.48]}, "next_atom_beyond_those_A": 4.2, "Voronoi_volume_A3": 18.6, "from_the_nearest_W_site_A": 0.17, "Bader_charge_e": 0.86}, "W_atom_farthest_off_a_site": {"height_A": 0.43, "neighbours_A": {"W": [2.46, 2.54, 2.59, 2.6, 2.62, 2.7, 2.89, 2.91, 2.98]}, "next_atom_beyond_those_A": 3.19, "Voronoi_volume_A3": 15.3, "from_the_nearest_W_site_A": 1.46}, "Ta_to_that_A": 4.6, "host_atoms_well_off_their_sites": 2, "over_the_lowest_form_eV": {"r²SCAN": 0.27}}, {"form": "F", "Ta": {"height_A": 0.0, "neighbours_A": {"W": [2.51, 2.51, 2.56, 2.56, 2.8, 2.8, 2.97, 2.97]}, "next_atom_beyond_those_A": 3.47, "Voronoi_volume_A3": 16.6, "from_the_nearest_W_site_A": 1.63, "Bader_charge_e": 0.62}, "host_atoms_well_off_their_sites": 2, "over_the_lowest_form_eV": {"r²SCAN": 0.46}}, {"form": "G", "Ta": {"height_A": 0.74, "neighbours_A": {"W": [2.51, 2.59, 2.65, 2.66, 2.73, 2.8, 2.89, 3.03, 3.09]}, "next_atom_beyond_those_A": 3.29, "Voronoi_volume_A3": 16.7, "from_the_nearest_W_site_A": 1.21, "Bader_charge_e": 0.58}, "W_atom_farthest_off_a_site": {"height_A": 0.94, "neighbours_A": {"W": [2.45, 2.52, 2.54, 2.61, 2.75, 2.95], "Ta": [2.51]}, "next_atom_beyond_those_A": 3.23, "Voronoi_volume_A3": 16.0, "from_the_nearest_W_site_A": 1.43}, "Ta_to_that_A": 2.51, "host_atoms_well_off_their_sites": 1, "over_the_lowest_form_eV": {"r²SCAN": 1.05}}], "lowest_form_over_the_lowest_state_of_Ta_here_eV": {"r²SCAN": 3.21, "PBEsol": 2.99, "RPBE": 2.92}, "main_hops": [{"hop": 1, "between_forms": ["F", "D"], "atoms_that_move_A": [["W", 1.69], ["W", 1.51], ["Ta", 1.41], ["W", 1.0], ["W", 0.94]], "Ta_at_the_top": {"height_A": 0.26, "neighbours_A": {"W": [2.48, 2.5, 2.59, 2.65, 2.72, 2.82, 2.91, 3.08]}, "next_atom_beyond_those_A": 3.17, "Voronoi_volume_A3": 16.1, "Bader_charge_e": 0.57}, "top_over_its_two_ends_eV": {"r²SCAN": [0.14, 0.48]}, "top_over_the_lowest_form_eV": {"r²SCAN": 0.59}}, {"hop": 2, "between_forms": ["E", "B"], "atoms_that_move_A": [["W", 1.76], ["W", 1.37], ["W", 1.26], ["W", 0.82]], "W_at_the_top": {"height_A": 0.84, "neighbours_A": {"W": [2.47, 2.47, 2.57, 2.59, 2.6, 2.66, 2.81, 3.07]}, "next_atom_beyond_those_A": 3.34, "Voronoi_volume_A3": 15.8, "Bader_charge_e": -0.22}, "top_over_its_two_ends_eV": {"r²SCAN": [0.34, 0.58]}, "top_over_the_lowest_form_eV": {"r²SCAN": 0.61}}, {"hop": 3, "between_forms": ["E", "one that isn't listed"], "atoms_that_move_A": [["W", 1.93], ["W", 1.32], ["W", 1.12]], "W_at_the_top": {"height_A": 0.78, "neighbours_A": {"W": [2.5, 2.54, 2.58, 2.59, 2.64, 2.66, 2.88]}, "next_atom_beyond_those_A": 3.27, "Voronoi_volume_A3": 16.1, "Bader_charge_e": -0.15}, "top_over_the_lowest_form_eV": {"r²SCAN": 0.63}}, {"hop": 4, "between_forms": ["F", "G"], "atoms_that_move_A": [["Ta", 2.42], ["W", 1.6], ["W", 1.13], ["W", 0.88], ["W", 0.88], ["W", 0.8]], "Ta_at_the_top": {"height_A": 0.16, "neighbours_A": {"W": [2.45, 2.47, 2.58, 2.62, 2.63, 2.64, 2.67, 2.83]}, "next_atom_beyond_those_A": 3.3, "Voronoi_volume_A3": 14.9, "Bader_charge_e": 0.21}, "top_over_its_two_ends_eV": {"r²SCAN": [1.29, 0.69]}, "top_over_the_lowest_form_eV": {"r²SCAN": 1.75}}], "lowest_route_along_[001]": {"hops_in_a_repeat": 10, "repeat_A": {"[001]": 3.17, "[1-30]": 0.0}, "highest_hop": 3, "migration_barrier_eV": {"r²SCAN": 0.63, "PBEsol": 0.58, "RPBE": 0.59}}, "lowest_route_along_[1-30]": {"hops_in_a_repeat": 3, "repeat_A": {"[001]": 1.58, "[1-30]": 5.01}, "highest_hop": 4, "migration_barrier_eV": {"r²SCAN": 1.75, "PBEsol": 1.71, "RPBE": 1.69}}}], "result": {"in the perfect crystal": {"carried_in_r²SCAN_by": "Ta in place of W, with one W vacancy", "activation_energy_eV": {"r²SCAN": 5.48, "PBEsol": 5.17, "RPBE": 4.88}}, "along [001]": {"carried_in_r²SCAN_by": "Ta as an interstitial, or on a site beside an interstitial W atom", "activation_energy_eV": {"r²SCAN": 3.84, "PBEsol": 3.57, "RPBE": 3.51}}, "along [1-30]": {"carried_in_r²SCAN_by": "Ta in place of W, with one W vacancy", "activation_energy_eV": {"r²SCAN": 4.6, "PBEsol": 4.51, "RPBE": 4.25}}, "segregation_energy_eV_negative_if_bound": {"r²SCAN": -0.12, "PBEsol": -0.12, "RPBE": -0.11}, "easiest_top_over_the_lowest_state_in_the_perfect_crystal_eV": {"r²SCAN": 3.72, "PBEsol": 3.45, "RPBE": 3.39}, "easiest_direction_less_the_perfect_crystal_eV": {"r²SCAN": -1.64, "PBEsol": -1.61, "RPBE": -1.37}, "agreement": "The methods agree on the sign. In r²SCAN, PBEsol and RPBE the activation energy is lower along the boundary. They span 0.27 eV, or 16% of the largest.", "with_the_segregation_energy_counted": {"about": "That difference plus the segregation energy is the change in the activation energy of the flux of Ta, while it's dilute and in equilibrium with the perfect crystal. A strongly bound one soon fills its sites, and then gains less.", "easiest_direction_less_the_perfect_crystal_eV": {"r²SCAN": -1.76, "PBEsol": -1.72, "RPBE": -1.49}, "agreement": "The methods agree on the sign. In r²SCAN, PBEsol and RPBE that flux has a lower activation energy along the boundary. They span 0.27 eV, or 15% of the largest."}, "log10_rates": {"about": "The common logarithm of (kT/h) exp(−E/kT), per second, with that activation energy as E. The prefactor is assumed, and entropies and correlation are left out, so it may be off by a few powers of ten.", "at_100_C": {"easiest direction": {"r²SCAN": -39.0, "PBEsol": -35.3, "RPBE": -34.5, "spread": 4.5}, "perfect crystal": {"r²SCAN": -61.1, "PBEsol": -56.9, "RPBE": -53.0, "spread": 8.1}}, "at_400_C": {"easiest direction": {"r²SCAN": -15.6, "PBEsol": -13.6, "RPBE": -13.1, "spread": 2.5}, "perfect crystal": {"r²SCAN": -27.9, "PBEsol": -25.6, "RPBE": -23.4, "spread": 4.5}}}}, "structures": {"of": "Ta as an interstitial, or on a site beside an interstitial W atom, at the boundary, relaxed in r²SCAN", "cell_A": [[7.9225, 5.0106, 0.0], [-7.9225, 5.0106, 0.0], [0.0, 0.0, 26.6772]], "boundary_at_z_A": 13.34, "symbols": "W W W W W W W W W W W W W W W W W W W W W W W W W W W W W W W W W W W W W W W W W W W W W W W W W W W W W W W W W W W W W W W W W W W W W W W W W W W W W W W W W W W W W W W W W W W W W W W W W W W W W W W W W W W W W W W W W W W W W W W W W W W W W W W W W W Ta", "lowest_form_A": [[-1.58, 9.49, 0.0], [-1.21, 6.52, 1.23], [-1.96, 6.52, 25.45], [1.58, 9.49, 0.0], [1.96, 6.52, 1.23], [1.21, 6.52, 25.45], [3.17, 4.48, 0.0], [3.54, 1.51, 1.23], [2.8, 1.51, 25.45], [4.75, 9.49, 0.0], [5.13, 6.52, 1.23], [4.38, 6.52, 25.45], [7.92, 9.49, 0.0], [8.3, 6.52, 1.23], [7.55, 6.52, 25.45], [-2.88, 8.52, 2.13], [-2.88, 5.49, 3.14], [-1.3, 7.51, 4.14], [-2.9, 9.5, 5.13], [-2.91, 6.5, 6.12], [-1.32, 8.49, 7.13], [-4.51, 5.48, 8.12], [-2.91, 7.49, 9.14], [-1.3, 9.49, 10.1], [-1.33, 6.45, 11.12], [-2.54, 8.56, 12.15], [-3.17, 5.47, 13.37], [-3.22, 8.67, 14.8], [-1.81, 6.51, 15.53], [-1.77, 9.59, 16.63], [-3.41, 7.53, 17.58], [-1.84, 5.53, 18.55], [-1.84, 8.54, 19.56], [-3.44, 6.53, 20.55], [-0.27, 9.54, 21.55], [-1.87, 7.53, 22.53], [-3.46, 5.5, 23.53], [-3.46, 8.53, 24.55], [0.28, 8.52, 2.13], [0.29, 5.49, 3.14], [1.87, 7.51, 4.15], [0.27, 9.5, 5.13], [0.27, 6.49, 6.12], [1.85, 8.49, 7.13], [-1.36, 5.5, 8.08], [0.26, 7.48, 9.1], [1.82, 9.48, 10.11], [1.82, 6.46, 11.08], [0.36, 8.42, 12.11], [-0.08, 5.59, 13.39], [-0.27, 8.56, 14.62], [1.32, 6.54, 15.54], [1.35, 9.55, 16.56], [-0.24, 7.52, 17.57], [1.32, 5.53, 18.55], [1.32, 8.53, 19.55], [-0.27, 6.53, 20.56], [2.9, 9.53, 21.55], [1.3, 7.53, 22.53], [-0.29, 5.5, 23.53], [-0.29, 8.53, 24.55], [1.87, 3.51, 2.13], [1.87, 0.48, 3.14], [3.45, 2.5, 4.15], [1.86, 4.49, 5.13], [1.85, 1.48, 6.13], [3.43, 3.48, 7.15], [0.26, 0.47, 8.12], [1.82, 2.48, 9.11], [3.42, 4.44, 10.21], [3.41, 1.39, 11.05], [1.41, 3.65, 11.87], [1.52, 0.47, 13.35], [1.27, 3.58, 14.67], [2.93, 1.48, 15.6], [2.92, 4.56, 16.58], [1.34, 2.53, 17.57], [2.92, 0.52, 18.56], [2.91, 3.53, 19.55], [1.32, 1.52, 20.56], [4.48, 4.52, 21.55], [2.89, 2.52, 22.53], [1.3, 0.5, 23.53], [1.3, 3.52, 24.55], [3.45, 8.52, 2.13], [3.46, 5.49, 3.14], [5.03, 7.51, 4.15], [3.44, 9.5, 5.13], [3.44, 6.49, 6.12], [5.01, 8.49, 7.12], [1.85, 5.48, 8.11], [3.42, 7.47, 9.11], [4.99, 9.48, 10.1], [4.99, 6.45, 11.14], [3.48, 8.48, 12.08], [3.18, 2.73, 13.16], [2.87, 8.52, 14.61], [4.52, 6.54, 15.59], [4.51, 9.55, 16.55], [2.91, 7.53, 17.57], [4.5, 5.54, 18.58], [4.49, 8.54, 19.55], [2.9, 6.53, 20.56], [6.06, 9.54, 21.54], [4.47, 7.53, 22.53], [2.88, 5.51, 23.53], [2.88, 8.53, 24.55], [6.62, 8.52, 2.13], [6.63, 5.49, 3.14], [8.2, 7.51, 4.14], [6.6, 9.5, 5.12], [6.6, 6.49, 6.12], [8.18, 8.49, 7.11], [5.0, 5.47, 8.14], [6.56, 7.46, 9.1], [8.07, 9.55, 9.97], [8.12, 6.43, 11.13], [6.56, 8.47, 12.06], [6.38, 5.69, 13.4], [6.03, 8.5, 14.6], [7.71, 6.55, 15.56], [7.66, 9.55, 16.56], [6.09, 7.53, 17.58], [7.69, 5.54, 18.58], [7.66, 8.54, 19.55], [6.07, 6.53, 20.56], [9.23, 9.53, 21.54], [7.64, 7.53, 22.53], [6.05, 5.5, 23.54], [6.05, 8.53, 24.55], [3.16, 5.68, 13.34]], "top_of_the_easiest_route_A": [[-1.58, 9.49, 0.0], [-1.21, 6.52, 1.23], [-1.96, 6.52, 25.45], [1.58, 9.49, 0.0], [1.96, 6.52, 1.23], [1.21, 6.52, 25.45], [3.17, 4.48, 0.0], [3.54, 1.51, 1.23], [2.8, 1.51, 25.45], [4.75, 9.49, 0.0], [5.13, 6.52, 1.23], [4.38, 6.52, 25.45], [7.92, 9.49, 0.0], [8.3, 6.52, 1.23], [7.55, 6.52, 25.45], [-2.88, 8.49, 2.13], [-2.89, 5.44, 3.14], [-1.32, 7.44, 4.15], [-2.92, 9.41, 5.13], [-2.92, 6.39, 6.12], [-1.35, 8.37, 7.13], [-4.54, 5.35, 8.07], [-2.91, 7.33, 9.13], [-1.35, 9.33, 10.15], [-1.38, 6.14, 11.11], [-2.49, 8.24, 12.31], [-3.37, 5.81, 13.53], [-3.39, 8.78, 14.66], [-1.84, 6.76, 15.6], [-1.78, 9.74, 16.58], [-3.4, 7.7, 17.59], [-1.83, 5.68, 18.57], [-1.82, 8.66, 19.56], [-3.42, 6.63, 20.56], [-0.25, 9.62, 21.55], [-1.85, 7.6, 22.54], [-3.45, 5.55, 23.53], [-3.44, 8.56, 24.55], [0.28, 8.49, 2.12], [0.28, 5.44, 3.14], [1.85, 7.44, 4.14], [0.25, 9.42, 5.12], [0.24, 6.39, 6.12], [1.81, 8.37, 7.1], [-1.35, 5.34, 8.07], [0.2, 7.32, 9.14], [1.73, 9.37, 10.03], [1.7, 6.16, 11.11], [0.36, 8.28, 12.14], [-0.28, 6.0, 13.6], [-0.27, 8.77, 14.6], [1.38, 6.77, 15.59], [1.38, 9.73, 16.56], [-0.22, 7.7, 17.57], [1.36, 5.68, 18.58], [1.35, 8.66, 19.55], [-0.25, 6.64, 20.56], [2.91, 9.62, 21.54], [1.32, 7.6, 22.54], [-0.28, 5.55, 23.53], [-0.27, 8.56, 24.55], [1.87, 3.48, 2.12], [1.86, 0.43, 3.14], [3.44, 2.43, 4.15], [1.84, 4.4, 5.12], [1.82, 1.38, 6.12], [3.41, 3.36, 7.14], [0.21, 0.34, 8.11], [1.82, 2.32, 9.14], [3.42, 4.27, 10.19], [3.49, 1.19, 11.04], [0.17, 3.59, 12.56], [1.48, 0.73, 13.44], [1.42, 3.82, 14.77], [2.95, 1.71, 15.54], [2.99, 4.74, 16.61], [1.37, 2.68, 17.6], [2.93, 0.66, 18.55], [2.93, 3.65, 19.56], [1.34, 1.62, 20.56], [4.5, 4.61, 21.55], [2.9, 2.59, 22.54], [1.3, 0.54, 23.53], [1.31, 3.54, 24.55], [3.45, 8.49, 2.12], [3.45, 5.44, 3.14], [5.02, 7.44, 4.14], [3.42, 9.42, 5.11], [3.41, 6.38, 6.12], [4.98, 8.36, 7.08], [1.81, 5.32, 8.11], [3.32, 7.3, 9.09], [4.91, 9.29, 9.93], [4.86, 6.28, 11.08], [3.09, 8.44, 11.97], [2.69, 3.06, 12.56], [3.0, 8.69, 14.56], [4.61, 6.74, 15.57], [4.53, 9.74, 16.59], [2.95, 7.69, 17.57], [4.54, 5.68, 18.57], [4.51, 8.66, 19.56], [2.93, 6.64, 20.56], [6.08, 9.62, 21.55], [4.49, 7.6, 22.54], [2.89, 5.55, 23.53], [2.89, 8.55, 24.55], [6.62, 8.49, 2.12], [6.62, 5.44, 3.14], [8.19, 7.44, 4.14], [6.59, 9.41, 5.11], [6.57, 6.38, 6.13], [8.16, 8.36, 7.11], [4.96, 5.33, 8.12], [6.51, 7.3, 9.12], [8.09, 9.24, 10.05], [8.09, 6.38, 11.13], [5.61, 8.52, 12.27], [6.38, 5.84, 13.38], [6.2, 8.78, 14.74], [7.76, 6.74, 15.54], [7.72, 9.76, 16.63], [6.12, 7.69, 17.59], [7.7, 5.67, 18.55], [7.68, 8.66, 19.56], [6.1, 6.64, 20.56], [9.25, 9.62, 21.55], [7.66, 7.6, 22.54], [6.06, 5.55, 23.53], [6.06, 8.56, 24.55], [3.18, 5.89, 13.4]]}, "notes_on_the_results": {"doubts": ["For Ta as an interstitial, or on a site beside an interstitial W atom, at the boundary: at its highest point along [001] the two sides have sheared by 0.5 Å, which one defect couldn't do to a wide boundary, so that barrier may depend on the cell's width.", "For Ta as an interstitial, or on a site beside an interstitial W atom, at the boundary: its highest hop along [1-30] moves 6 atoms at once, by 7.7 Å in all, in a cell only 9.4 Å wide, so its barrier may depend on that width."]}, "run_times": ["search for forms and paths on the learned potential PET-MAD, 31 runs (127 to 131 atoms): 1 to 4,774 s each on 8 vCPUs (AMD EPYC 9755).", "search for forms and paths on the learned potential PET-MAD, 2 runs (129 to 131 atoms): 4,056 to 6,191 s each on 16 vCPUs (AMD EPYC 9755).", "force constants on the learned potential PET-MAD, from which DFT's optimiser starts, 33 runs (129 to 131 atoms): 34 to 216 s each on 8 vCPUs (AMD EPYC 9755).", "r²SCAN relaxations of forms, paths and saddles in the DFT code, 38 runs (129 to 131 atoms): 14 to 289 s each on one H100.", "r²SCAN single point, with a search for lower electronic states, in the DFT code, 29 runs (127 to 131 atoms): 27 to 54 s each on one H100.", "PBEsol stresses of the perfect crystal, for its lattice, in the DFT code (1 atoms): 4 s on 16 vCPUs (AMD EPYC).", "PBEsol single point, with a search for lower electronic states, in the DFT code, 13 runs (127 to 131 atoms): 13 to 44 s each on one H100.", "RPBE stresses of the perfect crystal, for its lattice, in the DFT code (1 atoms): 5 s on 16 vCPUs (AMD EPYC).", "RPBE single point, with a search for lower electronic states, in the DFT code, 13 runs (127 to 131 atoms): 14 to 40 s each on one H100.", "r²SCAN single point, with a search for lower electronic states, in the DFT code, 2 runs (128 to 130 atoms): 241 to 493 s each on 16 vCPUs (AMD EPYC).", "PBEsol single point, with a search for lower electronic states, in the DFT code, 2 runs (128 to 130 atoms): 88 to 247 s each on 16 vCPUs (AMD EPYC).", "RPBE single point, with a search for lower electronic states, in the DFT code, 2 runs (128 to 130 atoms): 81 to 283 s each on 16 vCPUs (AMD EPYC).", "r²SCAN relaxations of forms, paths and saddles in the DFT code, 7 runs (127 to 128 atoms): 242 to 853 s each on 8 vCPUs (AMD EPYC 9755)."]}